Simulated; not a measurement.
{"formula": "CaTaRh", "space_group": "P4/nmm", "property": "orbital make-up of the electronic states", "method": {"name": "r²SCAN, with Löwdin's projections of the states", "program": "our DFT code", "known_error": "In our tests on 61 crystals, our DFT code and VASP agreed within 0.05 eV on a centre and 1 point on a share nine times in ten, but another choice of orbitals often changes a share by 10 to 60% of itself, and typically moves a centre by 0.1 eV, or by 0.3 for an early metal's d and 0.7 for a metal's p."}, "notes": ["Our DFT code projects the states on free atoms' orbitals, made orthogonal by Löwdin's method, and our own script averages over energy, so counts and shares are approximate.", "A shell's centre is the mean energy of the middle 80% of its filled states, over all its element's atoms, and its marks are the means around their 10% and 90% points. Its count includes its share of the bonds, so a formally empty shell has one too.", "Energies are from the Fermi level, and states are counted down to −12 eV, or −17 for Ta 5d. A shell may have gaps between its marks, so its centre is a mean and needn't be a level. Weight in a distant band can pull a mark far out, and the centre too.", "Densities of states are of both spins, and are converged to about 5%, except beside narrow peaks and in dips. Those at the Fermi level are averaged over about 0.1 eV, so beside a steep edge they take in its tail.", "The rest of the states lies in shells that aren't named, such as most elements' outer s, or in no orbital, as between the atoms. Most metals' empty p shells aren't projected on, so their neighbours' counts and shares take in part of that weight.", "The empty d shell of Ca is projected on for the shares, and not for the counts.", "The d shell of Ca is wide enough to take in part of the neighbours' states, so its weight at the Fermi level can be too high.", "These states are calculated without spin–orbit coupling, which would split Ta 5d."], "values": {"filled_shells": {"Ta 5d": {"electrons_per_atom": 4.1, "centre_eV": -2.54, "lower_mark_eV": -4.5, "upper_mark_eV": -0.4}, "Rh 4d": {"electrons_per_atom": 8.3, "centre_eV": -3.37, "lower_mark_eV": -4.4, "upper_mark_eV": -2.1}}, "states_at_the_fermi_level_per_eV_per_atom": 0.56, "mean_states_per_eV_per_atom_in_ranges_from_the_fermi_level": {"−1.5 to 0 eV": 0.64, "−0.3 to 0 eV": 0.68, "0 to 0.3 eV": 0.57, "0 to 1.5 eV": 0.79}, "shares_at_the_fermi_level_percent": {"Ta 5d": 41, "Ca 3d": 19, "Rh 4d": 13, "the rest": 27}, "states_at_the_fermi_level_per_eV_per_atom_of_its_element": {"Ca 3d": 0.33, "Ta 5d": 0.7, "Rh 4d": 0.21}}, "structure": {"origin_choice": 2, "cell": {"a": 4.466, "c": 7.008}, "sites": [["Ca", "2c", 0.25, 0.25, 0.3609], ["Ta", "2a", 0.75, 0.25, 0], ["Rh", "2c", 0.25, 0.25, 0.8255]], "relaxed_in": "r²SCAN", "starting_structure": "a calculated one from the Alexandria database"}, "ground_state": {"method": "r²SCAN", "program": "our DFT code", "energy_above_hull_meV_per_atom": 70, "magnetic_order": "none"}, "notes_on_the_results": {"notes": ["Within 1.5 eV of the Fermi level the density of states, per eV and atom and averaged over about 0.1 eV, is highest (2.09) at +1.30 eV. Within 1.5 eV of the Fermi level it is lowest (0.26) at +1.00 eV."]}, "run_times": {"this_property": ["Our DFT code, r²SCAN single point with density of states, 2 runs (6 atoms, 320 k-points, 2,250-point k-mesh for the density of states): 30 to 31 s each on 4 vCPUs (AMD EPYC).", "Of these, the runs added for the analysis of the shells (methods run: r²SCAN) used 2.0 vCPU-minutes.", "Of these, the runs added for the analysis of the Fermi level (methods run: r²SCAN) used 2.1 vCPU-minutes.", "A calculation may also rest on runs that weren't added for it."]}}